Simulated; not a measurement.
{"formula": "MgZnTe2", "space_group": "P-4m2", "property": "point defect", "of": {"defect": "N on Te's site"}, "method": {"name": "HSE06 supercell at one k-point, with the atoms held where r²SCAN+rVV10 left them after a search in PBEsol, and corrected for its size", "program": "VASP 6.6.1, with our DFT code for the band gap and the permittivities, and pydefect 0.10.1 for the correction", "known_error": "Only two deep acceptors' levels were checked, which were 0.06 and 0.13 eV deeper than measured; it binds localised holes less deeply than our study in r²SCAN, by up to 2 eV in the widest gaps."}, "notes": ["Charges from +1 to −1 were calculated, in a supercell of 48 atoms whose images lie 11.7 Å apart. There, at one mean-value k-point, away from Γ, VASP relaxed ten defect structures with PBEsol, and then, with r²SCAN+rVV10, the best at each charge that the defect held. A relaxation stops, often at its first step in the second functional, once it is predicted to gain under 4 meV more in the first or 8 meV in the second, and that gain is counted. One that runs out of steps may have up to 50 meV left. The size correction (after Kumagai and Oba) uses a static permittivity of 8.6 to 8.8 by axis.", "Only the nearest neighbours are listed, so longer bonds may be left out.", "The remaining notes are on the crystal's structure and ground state.", "The gap in r²SCAN+rVV10 is typically 20 to 30% too narrow, by our tests.", "With spin–orbit coupling a gap in r²SCAN+rVV10 is usually too narrow, so it needn't be nearer the real one than the gap without."], "caution": "Some of these results are doubtful; see the notes after them.", "values": {"host_band_gap_eV": 2.54, "stable_charges": [0, -1], "further_charges_may_be_stable": true, "transition_levels": [{"charges": "0/-1", "above_valence_band_eV": 0.1, "below_conduction_band_eV": 2.44, "kind": "shallow acceptor"}]}, "structure": {"cell": {"a": 4.409, "c": 6.319}, "sites": [["Mg", "1a", 0, 0, 0], ["Zn", "1c", 0.5, 0.5, 0.5], ["Te", "2g", 0, 0.5, 0.2651]], "relaxed_in": "r²SCAN+rVV10", "starting_structure": "a calculated one, made by putting other elements into a structure from the Materials Project or the Crystallography Open Database and relaxing it with the learned potential PET-OMat"}, "ground_state": {"method": "r²SCAN+rVV10", "program": "our DFT code", "energy_above_hull_meV_per_atom": 21, "magnetic_order": "none"}, "notes_on_the_results": {"notes": ["VASP then ran HSE06 on two of the defect's structures and on the perfect cell, with the atoms held. Those are the states that were stable in r²SCAN or might become so, and the hybrid hasn't tested any other charge. The valence-band top is the perfect cell's highest level, moved by r²SCAN's step from its k-point to the true top, and the gap of 2.5 eV is HSE06's by our DFT code. These values leave out spin–orbit coupling, which narrows the ground state's gap by 0.26 eV.", "As the Fermi level rises through the gap, the defect's charge goes from 0 to −1. (0/−1) is shallow: no deeper state of its hole was found, and a hydrogen-like model with a calculated band mass of 0.59 free-electron masses binds it by roughly 0.1 eV. No positive state was found to be stable in the gap (but no starting structure put a second hole into the first one's distortion).", "Counting from the valence-band top, the study from r²SCAN+rVV10's energies, in the same gap, has (0/−1) at 0.25 eV. That study's energy at a charge of 0 isn't plain r²SCAN's, whose self-interaction tends to spread a carrier. The trapped hole's energy is taken from its orbital, as calculated in the same structure without that carrier.", "At a charge of −1, it has 2 Zn at 1.98 Å and 2 Mg at 2.05 Å, where Te had 2 Zn at 2.66 Å and 2 Mg at 2.77 Å, and 2 Zn atoms have moved 0.7 Å towards the defect's site.", "A shallow level's depth isn't the hybrid's own, since the model takes its mass and permittivity from the study in r²SCAN. HSE06 often makes so wide a gap too narrow, by a few tenths of an eV or, in the widest, by over 2 eV, so levels may lie further from one edge or both than is given, and one just inside the true gap may be missed.", "The remaining notes are on the crystal's structure and ground state.", "Another structure of this formula, one from Alexandria in space group I-42d, lies 6 meV per atom below the crystal."]}, "run_times": {"this_property": ["Our DFT code, r²SCAN single point, 2 runs (4 atoms): 5 s (72 k-points) and 7 s (294 k-points) on 4 vCPUs (AMD EPYC).", "Our DFT code, r²SCAN single point with band energies, 2 runs (4 atoms, 72 k-points): 5 s (bands at 10 k-points) and 9 s (bands at 63 k-points) on 4 vCPUs (AMD EPYC).", "Our DFT code, HSE06 single point with band energies (4 atoms, 72 k-points, bands at 2 k-points): 29 s on 16 vCPUs (AMD EPYC).", "Our DFT code, r²SCAN single point with band energies (4 atoms, 245 k-points, bands at 4 k-points): 4 s on 4 vCPUs (Intel Xeon 6975P-C).", "Our DFT code, r²SCAN DFPT Γ-point phonons, permittivity and Born charges with their ground state (4 atoms, 108 k-points, 256-point k-mesh for the density and further k-points of its own for the field's response): 42 s on 4 vCPUs (Intel Xeon 6975P-C).", "pydefect, finite-size charge corrections, 17 runs: 2 to 3 s each on 4 vCPUs, summing to 40 s.", "Its runs, timed or not, include those on the perfect crystal, and the semilocal search for the defect's structures."]}}